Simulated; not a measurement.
{"formula": "BiCuNiO4", "space_group": "Imma", "property": "orbital make-up of the electronic states", "method": {"name": "r²SCAN+U (U = 3 eV on Cu and 2.4 eV on Ni), with Löwdin's projections of the states", "program": "our DFT code", "known_error": "In our tests on eleven compounds of Cr to Ni, VASP's U, which acts on other orbitals than our DFT code's, gave the d states 1 to 9 points more of the valence edge, in one made the lowest empty state another band's, and moved the d states' centre up by up to 0.4 eV and the anion's p down by up to 0.6 in the five where those were compared, while another choice of orbitals often changes a share by 10 to 60% of itself."}, "notes": ["Our DFT code projects the states on free atoms' orbitals, made orthogonal by Löwdin's method, and our own script averages over energy, so counts and shares are approximate.", "A shell's centre is the mean energy of the middle 80% of its filled states, over all its element's atoms, and its marks are the means around their 10% and 90% points. Its count includes its share of the bonds, so a formally empty shell has one too.", "What a shell has below the lowest energy that is counted, as in the 2s bands of N, O and F, is left out, so its count can be short.", "Energies are from the Fermi level, and states are counted down to −12 eV, or −17 for Bi 6s. A shell may have gaps between its marks, so its centre is a mean and needn't be a level. Weight in a distant band can pull a mark far out, and the centre too.", "The U lowers the filled states of the shell that it acts on and raises the empty ones, so these figures depend on its size.", "Densities of states are of both spins, and are converged to about 5%, except beside narrow peaks and in dips. Those at the Fermi level are averaged over about 0.1 eV, so beside a steep edge they take in its tail.", "The rest of the states lies in shells that aren't named, such as most elements' outer s, or in no orbital, as between the atoms. Most metals' empty p shells aren't projected on, so their neighbours' counts and shares take in part of that weight.", "These states are calculated without spin–orbit coupling, which would split Bi 6p.", "The remaining notes are on the crystal's structure and ground state.", "r²SCAN+U can choose the wrong magnetic order, or give one to a crystal that really has none."], "caution": "Some of these results are doubtful; see the notes after them.", "structure": {"cell": {"a": 6.06, "b": 6.543, "c": 8.68}, "sites": [["Bi", "4a", 0, 0, 0], ["Cu", "4e", 0, 0.25, 0.6462], ["Ni", "4c", 0.25, 0.25, 0.25], ["O", "8h", 0, 0.0291, 0.2408], ["O", "8i", 0.2385, 0.25, 0.0077]], "relaxed_in": "r²SCAN+U (U = 3 eV on Cu and 2.4 eV on Ni)", "starting_structure": "a calculated one from the Alexandria database"}, "values": {"filled_shells": {"Bi 6s": {"electrons_per_atom": 1.2, "centre_eV": -10.08, "lower_mark_eV": -10.9, "upper_mark_eV": -4.6}, "Bi 6p": {"electrons_per_atom": 1.1, "centre_eV": -5.65, "lower_mark_eV": -6.7, "upper_mark_eV": -3.1}, "Cu 3d": {"electrons_per_atom": 9.7, "centre_eV": -1.04, "lower_mark_eV": -3.3, "upper_mark_eV": -0.2}, "Ni 3d": {"electrons_per_atom": 8.2, "centre_eV": -3.51, "lower_mark_eV": -6.1, "upper_mark_eV": -2.0}, "O 2p": {"electrons_per_atom": 5.0, "centre_eV": -4.01, "lower_mark_eV": -6.5, "upper_mark_eV": -1.4}}, "states_at_the_fermi_level_per_eV_per_atom": 0.081, "mean_states_per_eV_per_atom_in_ranges_from_the_fermi_level": {"−1.5 to 0 eV": 0.97, "−0.3 to 0 eV": 0.86, "0 to 0.3 eV": 0.025, "0 to 1.5 eV": 0.18}, "shares_at_the_fermi_level_percent": {"Cu 3d": 69, "O 2p": 26, "Ni 3d": 2, "the rest": 3}, "states_at_the_fermi_level_per_eV_per_atom_of_its_element": {"Bi 6s": 0.002, "Bi 6p": 0.001, "Cu 3d": 0.39, "Ni 3d": 0.011, "O 2p": 0.036}}, "ground_state": {"method": "r²SCAN+U", "program": "our DFT code", "energy_above_hull_meV_per_atom": 137, "magnetic_order": "antiferromagnetic"}, "notes_on_the_results": {"notes": ["Averaged over about 0.1 eV, the curve that gives the ranges' means has 0.369 at its own Fermi level, so the figures at the Fermi level depend much on how the states are smeared and sampled.", "Within 1.5 eV of the Fermi level the density of states, per eV and atom and averaged over about 0.1 eV, is highest (1.49) at −1.00 eV. It stays above half of that from −1.23 to −0.08 eV. Within 1.5 eV of the Fermi level it is lowest (0.031) at +0.20 eV.", "The remaining notes are on the crystal's structure and ground state.", "The electrons with a U may settle in several states, and this is the lowest that a search found in this cell.", "The crystal comes out as a metal with its U, which suits insulators: a U favours moments, and an order of charges or orbitals that would open a gap can be missed."]}, "run_times": {"this_property": ["Our DFT code, r²SCAN+U single point with density of states (28 atoms, 144 k-points, 880-point k-mesh for the density of states, spin-polarised): 4.3 min on 16 vCPUs (AMD EPYC)."]}}